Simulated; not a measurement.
{"formula": "LiGaBr3", "space_group": "P2_1/m", "property": "refractive index and optical absorption", "method": {"name": "r²SCAN+rVV10 by independent particles, moved to HSE06's gap, without excitons, local fields, phonons or spin–orbit coupling", "program": "dft", "known_error": "In our tests on 54 crystals with direct gaps over 1.2 eV, it missed the refractive index measured below the gap by 3% on average, while Abbe numbers were about a quarter too high, and absorption near the edge was often only half the measured."}, "notes": ["The onsets rest on HSE06's gap, which is too narrow in such halides, and leave out excitons, which lower a real edge and so take back part of that error. In our tests on five, that gap lay from 1.5 eV under the measured edge of absorption to 0.3 above it.", "Coordinates of k are in the reciprocal axes of the conventional cell.", "The remaining notes are on the crystal's structure and ground state.", "The gap of a halide in r²SCAN+rVV10 is typically 25 to 35% too narrow, by our tests."], "values": {"refractive_index_at_long_wavelengths": 1.94, "electronic_permittivity": 3.77, "refractive_index_at_589_nm": 2.0, "refractive_index_at_589_nm_by_polarisation": {"nearly perpendicular to the ab plane": 1.99, "along b": 2.0, "at 5° from a": 2.01}, "birefringence_at_long_wavelengths": 0.023, "birefringence_at_589_nm": 0.012, "abbe_number": 23, "onset_of_direct_absorption_at_1_per_μm_eV": 4.22, "onset_above_band_gap_eV": 0.02, "onset_of_direct_absorption_at_10_per_μm_eV": 4.34, "direct_absorption_at_589_nm_per_μm": 0, "efficiency_of_an_ideal_solar_cell_0.5_μm_thick_by_direct_absorption_percent": 0.0}, "structure": {"cell": {"a": 6.504, "b": 10.339, "c": 7.876, "beta": 92.88}, "sites": [["Li", "2a", 0, 0, 0], ["Li", "2d", 0.5, 0, 0.5], ["Ga", "2e", 0.0242, 0.25, 0.539], ["Ga", "2e", 0.1361, 0.25, 0.254], ["Br", "2e", 0.6597, 0.25, 0.5697], ["Br", "2e", 0.8625, 0.25, 0.0388], ["Br", "4f", 0.1695, 0.0669, 0.6917], ["Br", "4f", 0.3425, 0.069, 0.1802]], "relaxed_in": "r²SCAN+rVV10", "starting_structure": "a calculated one from the Materials Project"}, "ground_state": {"method": "r²SCAN+rVV10", "program": "dft", "energy_above_hull_meV_per_atom": 0, "magnetic_order": "none"}, "notes_on_the_results": {"notes": ["Every transition is moved up by 0.61 eV, which makes the least direct gap 4.22 eV, as in HSE06. The band gap in HSE06 is 4.20 eV, and without phonons nothing is absorbed between the two.", "The transition across r²SCAN+rVV10's least direct gap, at the zone-boundary point k = (0, 0, 0.5), is allowed: its Kane energy 2|p|²/m is 1.97 eV, as a mean over polarisations.", "Some polarisation reaches 1 per μm at 4.22 eV, and at 4.59 eV all of them do, a spread of 0.37 eV. The first polarisation lies at 20° from c and the last along b, 90° apart.", "Up to 11 eV, the mean ε₂, smoothed, has peaks of 2.7 at 4.8 eV, 4.1 at 7.1 eV and 5.7 at 9.1 eV."]}, "run_times": {"this_property": ["HSE06 single point with band energies (20 atoms, 12 k-points, bands at 7 k-points): 36 s on 16 vCPUs (AMD EPYC).", "r²SCAN+rVV10 single point with independent-particle optics, 2 runs (20 atoms, 36 k-points): 19 s (1 k-point for the optics, 47 empty bands) and 2.2 min (95 empty bands) on 16 vCPUs (AMD EPYC).", "Together these used 49 vCPU-minutes."]}}